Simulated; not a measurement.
{"formula": "CoFeS2", "space_group": "Aem2", "property": "electric field gradients and quadrupole couplings", "method": {"name": "r²SCAN+rVV10", "program": "dft", "known_error": "In our tests on 74 crystals, none a known magnet or with a U, 83 quadrupole couplings lay typically 10% from the measured ones, but small ones can be far off, and in four salts with nearly degenerate d orbitals Fe's Mössbauer splittings were mostly 1.6 to 3 times too large."}, "notes": ["The gradients are for atoms at rest. Vzz is the tensor's principal value of largest size. A coupling is the size of eQVzz/h, for the isotope's tabulated quadrupole moment Q (Stone, IAEA, INDC(NDS)-0833, 2021). A site's number counts its element's sites in the structure's order.", "The gradients are those of the magnetic state, whose order, uneven filling of the orbitals or slight distortion can give a site a gradient or an asymmetry that the structure's symmetry forbids. Where it makes a site's atoms differ, the largest is given. An NQR line leaves out the hyperfine field of that order, which would split it.", "The remaining notes are on the crystal's structure and ground state.", "r²SCAN's large moments can open a gap in a chalcogenide or pnictide of Fe, Co or Ni that is really a metal, as FeSe is, though a real gap may also be over twice as wide.", "r²SCAN+rVV10 can choose the wrong magnetic order, or give one to a crystal that really has none."], "values": {"sites": {"Co": {"Vzz_1e21_V_per_m2": 4.29, "asymmetry": 0.19, "Vzz_axis": "at 57° to its shortest bond (to S)", "isotope": "59Co", "quadrupole_coupling_size_MHz": 43.6, "highest_NQR_line_MHz": 9.31}, "Fe": {"Vzz_1e21_V_per_m2": 4.31, "asymmetry": 0.71}, "S1": {"Vzz_1e21_V_per_m2": -2.14, "asymmetry": 0.25, "isotope": "33S", "quadrupole_coupling_size_MHz": 3.6, "highest_NQR_line_MHz": 1.82}, "S2": {"Vzz_1e21_V_per_m2": -3.19, "asymmetry": 0.69, "isotope": "33S", "quadrupole_coupling_size_MHz": 5.35, "highest_NQR_line_MHz": 2.88}}}, "structure": {"cell": {"a": 3.65, "b": 7.683, "c": 10.077}, "sites": [["Co", "4a", 0, 0, 0], ["Fe", "4c", 0.4898, 0.25, 0.0198], ["S", "4b", 0.5, 0, 0.1389], ["S", "4c", 0.017, 0.25, 0.3834]], "relaxed_in": "r²SCAN+rVV10", "starting_structure": "a calculated one from the Alexandria database"}, "ground_state": {"method": "r²SCAN+rVV10", "program": "dft", "energy_above_hull_meV_per_atom": 65, "magnetic_order": "antiferromagnetic"}, "notes_on_the_results": {"notes": ["By Löwdin's projections, Co's d orbitals hold 7.73 electrons, and dxy + dx²−y² − (dxz + dyz)/2 − dz² is +0.21, with z along the axis of Vzz. These counts move charge from anions to cations, so they compare only between sites with like neighbours, and to about 0.03 electron. A positive imbalance makes Vzz more positive, but uneven p orbitals, which aren't counted, often outweigh it.", "The remaining notes are on the crystal's structure and ground state.", "The crystal's relaxation began in space group P-4m2 with 4 atoms in the primitive cell, and didn't keep that symmetry."]}, "run_times": {"this_property": ["r²SCAN+rVV10 single point with electric field gradients (16 atoms, 144 k-points, spin-polarised): 40 s on 16 vCPUs (AMD EPYC).", "r²SCAN+rVV10 single point (16 atoms, 144 k-points, spin-polarised): 47 s on 16 vCPUs (Intel Xeon).", "Together these used 23 vCPU-minutes."]}}